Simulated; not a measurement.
{"formula": "Sm2Ti2O5S2", "space_group": "I4/mmm", "property": "point defect", "of": {"defect": "Ti vacancy"}, "method": {"name": "HSE06 supercell at one k-point, with the atoms held where r²SCAN left them after a search in PBEsol, and corrected for its size", "program": "VASP 6.6.1, with our DFT code for the band gap and the permittivities, and pydefect 0.10.1 for the correction", "known_error": "This sort of defect wasn't checked systematically, but donors' levels deeper than 0.1 eV were 0.3 eV from measured ones on average, and anion vacancies' 0.5 eV; it binds localised holes less deeply than our study in r²SCAN, by up to 2 eV in the widest gaps."}, "notes": ["Charges from +2 to −4 were calculated, in a supercell of 99 atoms whose images lie 11.4 Å apart. There, at one mean-value k-point, away from Γ, VASP relaxed 33 defect structures with PBEsol, and then, with r²SCAN, the best at each charge that the defect held. A relaxation stops, often at its first step in the second functional, once it is predicted to gain under 4 meV more in the first or 8 meV in the second, and that gain is counted. One that runs out of steps may have up to 50 meV left. The size correction (after Kumagai and Oba) uses a static permittivity of 24 to 59 by axis.", "At a charge of −2 or above, the vacancy's holes can bond the anions around it in many ways. So further starting structures brought those anions together, or moved one towards the empty site. The most promising new structures, if any, were also relaxed in r²SCAN, and count where it finds them clearly lower. A still lower one isn't ruled out.", "Only the nearest neighbours are listed, so longer bonds may be left out.", "The remaining notes are on the crystal's structure and ground state.", "Sm is calculated as trivalent, with its 4f electrons held in the core, so their moment and levels are left out. Its PAW file is pslibrary's, regenerated with an added f projector that was set by agreement with VASP.", "Sm's empty 4f level may really lie below the conduction band, and narrow the gap.", "The gap in r²SCAN is typically 20 to 30% too narrow, by our tests."], "caution": "Some of these results are doubtful; see the notes after them.", "values": {"host_band_gap_eV": 1.98, "stable_charges": null, "transition_levels": [{"charges": "0/-4", "above_valence_band_eV": null, "below_conduction_band_eV": null}]}, "structure": {"cell": {"a": 3.816, "c": 23.136}, "sites": [["Sm", "4e", 0, 0, 0.3344], ["Ti", "4e", 0, 0, 0.0776], ["O", "2a", 0, 0, 0], ["O", "8g", 0, 0.5, 0.0972], ["S", "4e", 0, 0, 0.2038]], "relaxed_in": "r²SCAN", "starting_structure": "a measured one from the Crystallography Open Database"}, "ground_state": {"method": "r²SCAN", "program": "our DFT code", "energy_above_hull_meV_per_atom": 0, "magnetic_order_without_4f_moments": "none"}, "notes_on_the_results": {"notes": ["VASP then ran HSE06 on four of the defect's structures and on the perfect cell, with the atoms held. Those are the states that were stable in r²SCAN or might become so, and the hybrid hasn't tested any other charge. The valence-band top is the perfect cell's highest level, moved by r²SCAN's step from its k-point to the true top, and the gap of 2.0 eV is HSE06's by our DFT code. The 4f electrons of Sm are held in the core, so any band edge, level or trapping that they would bring is left out.", "As the Fermi level rises through the gap, the defect's charge seems to go from 0 to −4. (0/−4) isn't settled: at a charge of −1, its hole might trap itself in so polar a crystal, and no distortion that would trap it was calculated. The charge of 0 may not be stable at all, since the state at a charge of −1 may lie lower. No positive state was found to be stable in the gap.", "Counting from the valence-band top, the study from r²SCAN's energies, in the same gap, has (0/−3) unsettled at 0.32 eV; (−3/−4) at 0.37 eV. That study's energy at a charge of −3 isn't plain r²SCAN's, whose self-interaction tends to spread a carrier. The trapped hole's energy is taken from its orbital, as calculated in the same structure without that carrier. Not all of that study's levels are settled.", "At a charge of −4, its 5 nearest O (at first 1.80 to 1.96 Å away) move about 0.2 Å outwards. At a charge of 0, one O atom nearby moves 2.5 Å, and then has 1 S at 1.58 Å, and 3 atoms have between them formed 1 O–S bond of 1.58 Å and 1 S–S bond of 2.41 Å.", "At a charge of −2, HSE06 leaves a force of 1.0 eV/Å, net of any in the perfect cell, on an atom of a localised state that misses being stable by 0.11 eV, so that state might gain up to some tenths of an eV by relaxing. With self-interaction taken out, the study in r²SCAN traps a hole 0.37 eV from the valence-band top, at a charge of −3. Methods can differ by half an eV or more on such a carrier, even on one structure.", "These further numbers aren't settled. By HSE06's own states, at 0, −2, −3 and −4, (0/−4) lies 0.44 eV above the valence-band top."]}, "run_times": {"this_property": ["Our DFT code, r²SCAN single point (11 atoms, 49 k-points): 6 s on 4 vCPUs (AMD EPYC).", "Our DFT code, HSE06 single point with band energies (11 atoms, 147 k-points, bands at 1 k-point): 1.9 min on 16 vCPUs (AMD EPYC).", "Our DFT code, r²SCAN single point with band energies (11 atoms, 144 k-points, bands at 4 k-points): 11 s on 4 vCPUs (AMD EPYC).", "Our DFT code, r²SCAN DFPT Γ-point phonons, permittivity and Born charges with their ground state (11 atoms, 128 k-points, 512-point k-mesh for the field's response in a reduced basis, 1,536-point k-mesh for the sum of the electric susceptibility): 7.8 min on 16 vCPUs (AMD EPYC).", "pydefect, finite-size charge corrections, 38 runs: 2 to 6 s each on 4 vCPUs, summing to 87 s.", "Its runs, timed or not, include those on the perfect crystal, and the semilocal search for the defect's structures."]}}